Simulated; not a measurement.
{"film": "amorphous In–Ga oxide (In:Ga = 3:1)", "defect": "one added Cl", "series": "Added Cl atoms in amorphous In–Ga oxide (In:Ga = 3:1), from site to site", "method": "Plane-wave PAW DFT in our DFT code, at the one k-point (¼, ¼, ¼) and at the film's own fixed lattice. r²SCAN found the structures, with the middle of a smooth cutoff at 330 eV in the searches and then at 540 eV. HSE06, DD-PBE0 and HISS are single points at those structures, at 510 eV. DD-PBE0 has 1/ε∞ = 0.255 of exact exchange, by the film's calculated ε∞, and HISS is a double range-separated hybrid. An even number of electrons was relaxed without spin, and then tested for a lower magnetic state in r²SCAN, but not in the hybrids. \"HSE06, relaxed\" is no single point, but has each structure converged again in HSE06. At each charge DFT relaxed starting structures about the site. Where a first round of those gave a form of the wanted sort, with an even number of electrons, a learned potential proposed more. The lowest form of that sort was taken, which needn't be the lowest in the cell. Where hops were searched, it then settled, step by step, into any lower minimum that it reaches with its charge kept, either over less than 0.2 eV or, if that minimum is no hop away, by a way no higher than its lowest hop. The film wasn't annealed about it. Only the ion Cl⁻ was searched, between the film's atoms or in the place of an O that it pushes out. The first starts lay within about 3.5 Å of the chosen O, and were followed wherever they relaxed to. A formation energy has the Fermi level at the same method's conduction edge, counts Cl from ½Cl₂ at rest, and has Kumagai and Oba's correction for a charge's images. The edges are from a 2×2×2 mesh through Γ. Electrons that spread over more than a quarter of the atoms are the band's, and give no value. Atoms' charges and spins, lengths and harmonic wavenumbers are r²SCAN's, the last with all but the defect's own atoms held. A free energy adds the ideal gases, those atoms' modes and an O₂'s spin states, less the chosen O's three modes for each O of the film that those atoms include or replace, and no other change in the film's vibrations or edges. To see whether the glass itself had relaxed, each of r²SCAN's forms was undone and relaxed, which can miss a gain. A form one hop away wasn't, and may include one. It's the end of a hop that was recorded, and others may end lower. In, Ga and Zn count as bonded to O, F or N within 2.65, 2.35 and 2.5 Å, and to Cl within 0.35 more. Two anions are bonded within 2.1 Å, or 2.3 with Cl. A metal's count of O leaves out an added O₂. Its bond to O is broken or made if it passes that length by 0.15 Å on both sides. Coordinates are in Å from the middle of the defect's anions, or from the O that has most of a lone hole, as are a form's distances to the chosen site and to other forms. The film's change leaves out any atom that is added or taken out, with its bonds.", "film's_making": "The film is modelled by 8 cubic, periodic and stoichiometric cells of 180 atoms, with no surface and no hydrogen of their own. A learned potential cooled each from a melt, at 10 K/ps from 1,900 to 700 K, at no pressure. r²SCAN relaxed the cells to zero pressure, though a cube keeps a shear stress of about 1 GPa, and aged them: it put a vacancy (neutral, and +2) or a proton at each O, or a hydride beside each metal atom, relaxed, undid that and relaxed again, and kept any form that was over 0.04 eV lower with no O–O or metal–metal bond. A wider search can still find lower ones. A sputtered or ALD film isn't made so, and its structure may differ.", "known_errors": "At 30 sites of ten such defects in three compositions, r²SCAN's search was repeated with up to twice the starts and other random shakes. Of their 55 forms, 51 kept their energy within 0.05 eV. The other four differed by 0.3 to 0.5 eV (20 to 35% of r²SCAN's mean gap), two each way, so a search can miss a lower form. In cells four times as large, relaxed again in r²SCAN at the lower cutoff and with no new search, 55 formation energies moved by 0.13 eV, and 39 levels by 0.12 (root mean squares; both about 9% of that gap). Those of charged added O, of two holes and of two trapped electrons moved by up to 0.5. At the same structures, 16 r²SCAN levels differed in VASP by 0.04 eV, and 47 formation energies by 0.08 (root mean squares; 3 and 6% of that gap).", "lab_check": "No energy or level of this defect in an amorphous film was compared with a measurement, so those and their trends with composition are unchecked. In crystals, the enthalpies of making ZnCl₂, GaCl₃ and InCl₃ from their metals' oxides and Cl₂, with O₂ given off, were compared with measured ones, at 298 K and with r²SCAN's harmonic modes. HSE06's were 0.06 eV off for each Cl (a root mean square; 25% of these small enthalpies), within our bar of 0.2 eV, r²SCAN's 28%, DD-PBE0's 24% and HISS's 9%. HSE06's changes between metals were off by 12% of the measured changes, within our bar of 50%. None has dispersion, which would lower these open crystals, so errors may cancel there. HSE06's gap of amorphous InGaZnO₄ is 21% under measured ones, and DD-PBE0's and HISS's are 8 to 9% over.", "cell": {"atoms": "In54 Ga18 O108", "side_Å": 13.35, "film's_density_g/cm³": 6.51}, "site": "cell 3, site 142, an O that was chosen at random, apart from its cell's others", "cell's_gap_eV": {"r²SCAN": 1.28, "HSE06": 2.26, "DD-PBE0": 3.0, "HISS": 3.2, "HSE06, relaxed": 2.31}, "calculated_static_permittivity_in_the_correction": 15.0, "charges": [{"charge": "−1", "starting_structures": "54", "it_is": "a chloride ion", "its_anions": [{"atom": "Cl", "its_metals_(and_how_many_O_each_has)": "In at 2.59 Å (5 O), In at 2.61 Å (5 O), In at 2.69 Å (5 O), In at 2.95 Å (5 O)", "Bader_charge_e": -0.69}], "from_the_chosen_site_Å": 4.97, "film's_change": {"furthest_move": "O by 2.61 Å", "move_over_0.5_Å": "5 O, 3 In and 1 Ga", "bonds_broken": "7 In–O and 2 Ga–O", "bonds_made": "6 In–O and 1 Ga–O"}, "atoms_within_3.5_Å_xyz": "Cl 0.00 0.00 0.00; In 0.73 -1.89 1.63; In -2.46 0.37 -0.77; In 1.71 1.43 1.50; O 1.10 -0.57 -2.65; In 1.77 1.28 -1.99; O 1.39 2.61 -0.21; O -2.00 -1.57 -1.53; O 2.93 0.29 -0.47; O -2.35 1.80 0.65; O -0.15 -3.13 0.19; O 1.59 -0.31 2.72; O 0.02 2.14 2.45; O -0.95 -1.45 2.80; In -0.84 3.19 0.80", "its_own_atoms'_wavenumbers_cm⁻¹": [258, 217, 186], "formation_energy_eV": {"r²SCAN": -0.22, "HSE06": -0.38, "DD-PBE0": -0.74, "HISS": -1.37, "HSE06, relaxed": -0.41}, "of_which_the_images'_correction_in_r²SCAN_eV": 0.03, "to_add_for_a_free_energy_eV": {"against": "1 bar of Cl₂"}}], "notes": ["At charge −1, the film doesn't go back once the defect is undone, but in r²SCAN stays 0.12 eV over where it began."], "note_on_the_runs": "A run of rough relaxations has up to four, with the time of all and the steps of the longest.", "run_times": ["rough r²SCAN relaxations of a search, in our DFT code, 17 runs (180 to 181 atoms): 120 to 1,645 s each on 4 vCPUs (AMD EPYC, Intel Xeon).", "relaxations with a learned potential, and not DFT (181 atoms): 7 s on one shared H100.", "r²SCAN relaxation and single point, in our DFT code, 3 runs (180 to 181 atoms): 325 to 594 s each on 8 vCPUs (AMD EPYC, AMD EPYC 9755).", "single points in HSE06, DD-PBE0, HISS, with the search for lower states, in our DFT code (181 atoms): 48 s on one H100.", "HSE06 relaxation and single point, in our DFT code (181 atoms): 22 s on one H100.", "r²SCAN force constants by finite differences, in our DFT code, 2 runs (180 to 181 atoms): 200 to 450 s each on 8 vCPUs (AMD EPYC, AMD EPYC 9755).", "the molecule Cl₂ in each method, with its modes, in our DFT code (2 atoms): 215 s on 8 vCPUs (AMD EPYC 9755).", "rough r²SCAN relaxations of a search, in our DFT code (180 atoms): 38 s on 8 vCPUs (AMD EPYC).", "single points in HSE06, DD-PBE0, HISS, with the search for lower states, in our DFT code (180 atoms): 824 s on 16 vCPUs (AMD EPYC).", "HSE06 relaxation and single point, in our DFT code (180 atoms): 433 s on 16 vCPUs (AMD EPYC).", "single points in r²SCAN, HSE06, DD-PBE0, HISS, with the search for lower states, in our DFT code (180 atoms): 4,662 s on 32 vCPUs (Intel Xeon).", "single points in HSE06, with the search for lower states, in our DFT code (180 atoms): 46 s on one H100."]}